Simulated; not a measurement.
{"material": "amorphous Ge₃₅S₆₅", "nominal_atomic_percent": {"Ge": 35.0, "S": 65.0}, "how_its_cells_were_made": "A learned potential (a NEP) cooled 6 melts of about 100 atoms (starting temperature 1200 K) at 0.7 K/ps, under 0.3 GPa, and another, PET-MAD, annealed them. VASP, in r²SCAN+rVV10 without spin, then relaxed each glass's atoms and volume at 0 K. The melts were cooled under a load, which was chosen to bring six trial glasses near their measured densities. So fast a quench leaves more disorder than a real glass has, and the composition may really crystallise or unmix.", "cell": "Number 2 of 6. One cell's values scatter about the glass's.", "atoms_in_the_cell": {"Ge": 35, "S": 65}, "structure": {"method": "A learned potential's quench, last relaxed in r²SCAN+rVV10 by our DFT code.", "cubic_cell_side_angstrom": 14.245, "positions_angstrom": {"Ge": [[11.29, 13.82, 1.62], [3.29, 8.19, 1.61], [0.16, 2.79, 9.79], [13.86, 5.91, 11.19], [4.21, 1.17, 5.16], [4.6, 4.83, 5.63], [14.16, 1.57, 13.55], [0.97, 1.02, 6.47], [13.25, 1.96, 3.51], [14.09, 12.84, 8.4], [7.47, 12.97, 9.17], [8.12, 6.64, 11.23], [12.8, 4.73, 3.96], [13.1, 7.32, 5.33], [6.69, 0.63, 11.28], [12.85, 8.88, 12.9], [1.81, 9.77, 8.83], [3.37, 7.18, 7.47], [6.69, 6.66, 8.14], [8.67, 13.05, 2.66], [5.97, 2.94, 12.95], [7.14, 10.47, 3.93], [10.99, 6.04, 13.04], [1.41, 10.43, 0.14], [3.77, 6.62, 4.22], [13.43, 12.52, 13.71], [12.79, 9.83, 6.77], [2.66, 3.77, 11.9], [8.03, 5.11, 0.41], [7.28, 7.84, 2.76], [1.62, 6.31, 14.01], [3.33, 12.15, 9.75], [8.2, 9.62, 9.2], [5.43, 13.17, 3.75], [10.67, 12.18, 8.23]], "S": [[0.11, 8.28, 0.19], [5.03, 0.92, 12.76], [0.08, 5.47, 5.46], [7.22, 5.23, 9.74], [7.96, 13.04, 11.36], [2.66, 10.16, 2.19], [6.68, 5.39, 6.27], [13.22, 1.92, 11.37], [6.63, 11.03, 8.46], [12.14, 13.48, 9.26], [10.89, 8.14, 13.79], [12.01, 7.81, 7.23], [7.36, 9.82, 1.76], [11.74, 6.66, 3.68], [8.52, 7.93, 7.81], [8.56, 6.1, 2.37], [4.94, 7.82, 8.89], [1.39, 7.65, 8.29], [7.17, 6.6, 13.28], [3.68, 8.35, 5.59], [2.38, 2.77, 9.95], [13.02, 5.12, 13.08], [14.04, 9.33, 5.01], [2.33, 10.22, 10.86], [6.59, 3.46, 0.81], [0.95, 13.7, 13.21], [11.69, 14.01, 13.69], [11.69, 2.96, 4.77], [13.74, 11.35, 1.3], [7.53, 8.8, 11.15], [3.45, 14.15, 3.48], [13.23, 8.0, 10.86], [6.01, 0.4, 9.15], [1.99, 2.88, 13.72], [4.52, 3.18, 4.2], [11.28, 11.36, 6.24], [12.81, 10.98, 12.14], [7.8, 2.51, 11.74], [1.39, 13.6, 9.68], [0.14, 13.21, 6.22], [1.85, 5.99, 11.57], [3.02, 11.06, 7.6], [3.22, 4.94, 7.34], [13.8, 10.54, 8.68], [10.05, 4.35, 14.17], [5.17, 7.0, 2.43], [7.58, 8.49, 4.84], [6.2, 0.19, 5.43], [13.76, 2.11, 7.74], [13.56, 4.86, 9.3], [2.07, 6.64, 2.78], [3.13, 1.1, 7.1], [3.47, 7.77, 13.75], [10.21, 5.95, 10.96], [9.63, 0.8, 2.48], [9.07, 13.66, 7.8], [13.57, 3.7, 2.12], [10.14, 10.58, 9.72], [1.03, 2.04, 4.5], [10.28, 11.82, 1.75], [6.6, 13.23, 1.83], [5.09, 11.08, 4.45], [13.17, 14.11, 2.82], [4.74, 4.55, 12.02], [8.43, 12.12, 4.68]]}}, "density": {"method": "The volume that VASP's r²SCAN+rVV10 gave after the learned potential's quench.", "known_error": "It was about 4% under the measured density in 32 chalcogenide glasses and films.", "g_per_cm3": 2.66}, "thermal_conductivity": {"method": "Calculated by the harmonic theory of Allen and Feldman, in r²SCAN+rVV10 without spin, by our plane-wave PAW DFT code. That relaxed the cell's atoms again at its volume, to 0.003 eV/Å, and found its force constants by perturbation theory, at 300 eV and Γ. They were interpolated to 4×4×4 wavevectors, with the long-ranged forces of the Born charges. A mode's diffusivity sums its couplings to the others by the heat flux, and we gave that sum's delta function a Gaussian's standard deviation of 0.6 meV, which is four spacings of the lower half of the modes. The modes have Bose–Einstein statistics, and the structure is frozen at every temperature. Anharmonicity, the long free paths of sound waves, any electrons' heat and a film's interfaces are left out.", "known_error": "It usually reads low, and it failed its check on changes. For about 35 chalcogenide glasses and films at room temperature, it gave a median of about 0.75 of the measured value, and 0.6 to 1.15 for eight in ten. Most bulk selenides read about 0.7, as did Ge₂Sb₂Te₅, the best-measured film, while one laboratory's films and two Te-rich glasses mostly read high. It followed the changes among bulk Ge–Ga–Se glasses, but among like tellurides it did worse than assuming none. Other temperatures are unchecked, and many such glasses soften or crystallise below 600 K.", "at_300_k_w_per_m_k": 0.23, "along_x_y_and_z_at_300_k_w_per_m_k": [0.221, 0.299, 0.171], "by_temperature_w_per_m_k": {"100 K": 0.181, "150 K": 0.204, "200 K": 0.218, "250 K": 0.226, "300 K": 0.23, "400 K": 0.236, "500 K": 0.239, "600 K": 0.24}}, "dielectric_response": {"method": "Perturbation theory in r²SCAN+rVV10 by our DFT code, on one shifted k-point, with the ions' part from the harmonic modes at Γ. One soft mode can dominate that part in a cell.", "known_error": "These weren't checked against measurements, and defect levels in a quenched cell's gap can inflate them. In 99 chalcogenide cells the electronic constant was a median 6% above that of a method in VASP, and the static one 9%.", "electronic_dielectric_constant": 4.47, "static_dielectric_constant": 6.62, "mean_born_charges_e": {"Ge": 2.49, "S": -1.34}}, "run_times": ["r²SCAN+rVV10 relaxation, perturbation theory with a field and Allen–Feldman sums in our DFT code (100 atoms): 617 s on 16 vCPUs (AMD EPYC)."]}